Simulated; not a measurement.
{"formula": "Ba2Y(CO3)2F3", "space_group": "Pbcn", "property": "vacancy", "of": {"defect": "F vacancy", "site": ["F", "4c", 0, 0.1003, 0.25], "charge": 0}, "method": {"name": "r²SCAN supercell, relaxed in a fixed cell", "program": "dft", "known_error": "In 25 pure metals the vacancy's energy was 0.3 eV from the measured one on average and up to 1.1 eV off, and five vacancies other than O's in compounds with a gap were 0.2 to 1.1 eV too low; no alloy or metallic compound was checked, and of magnetic compounds only two oxides, whose O vacancies were 0.3 and 0.9 eV too high."}, "notes": ["It is in a supercell of 112 atoms that repeats every 11.7 Å.", "In the compound the chemical potential of F is at most its element's, and wherever it is lower, the vacancy costs less by as much.", "Only the neutral defect was calculated, though in a crystal with a gap a charged one may cost less.", "An element's sites are numbered in the order in which the structure lists them.", "The remaining notes are on the crystal's structure and ground state.", "The gap in r²SCAN is typically 20 to 30% too narrow, by our tests."], "structure": {"cell": {"a": 9.467, "b": 6.96, "c": 11.805}, "sites": [["Ba", "8d", 0.1203, 0.2382, 0.0711], ["Y", "4c", 0, 0.7726, 0.25], ["C", "8d", 0.1943, 0.4795, 0.3204], ["O", "8d", 0.0894, 0.4797, 0.8862], ["O", "8d", 0.1876, 0.4562, 0.7176], ["O", "8d", 0.202, 0.1197, 0.8552], ["F", "4c", 0, 0.1003, 0.25], ["F", "8d", 0.0941, 0.1504, 0.578]], "relaxed_in": "r²SCAN", "starting_structure": "a measured one from the Crystallography Open Database"}, "values": {"formation_energy_with_its_atom_put_in_its_element_eV": 6.68, "the_same_with_no_atom_moved_eV": 6.71, "element_as": "F₂ molecules", "change_of_net_moment_muB": 1.0}, "ground_state": {"method": "r²SCAN", "program": "dft", "energy_above_hull_meV_per_atom": 0, "magnetic_order": "none"}, "notes_on_the_results": {"notes": ["Of the sites that DFT relaxed, the cheapest is F1.", "Relaxing moves the nearest atoms: 1 Y by 0.05 Å outwards; 2 Ba by 0.01 Å inwards.", "The crystal's gap in r²SCAN is 6.08 eV, and the vacancy leaves 1.0 electrons in it, about 4.3 eV above the valence band, and 1.0 empty states in it, about 5.6 eV above the valence band.", "A learned potential (PET-OMat) gave DFT its first guesses, and found no other low minimum by pushing the atoms around this vacancy. Also relaxed: F2, 0.13 eV higher (its largest move is Ba's 0.05 Å and its highest filled level lies about 3.8 eV above the valence band)."]}, "run_times": {"this_property": ["The learned potential PET-OMat, relaxations of a supercell with a vacancy (111 atoms, 2 defect positions): 3.0 min on 16 vCPUs (Intel Xeon).", "r²SCAN relaxation in a fixed cell, 5 runs (4 k-points): from 28 s (111 atoms, spin-polarised, 6 steps) to 81 s (111 atoms, 9 steps) on 16 vCPUs, summing to 4.5 min.", "r²SCAN single point, 9 runs: from 15 s (111 atoms, 4 k-points, spin-polarised) to 3.0 min (111 atoms, 16 k-points, spin-polarised) on 16 vCPUs, summing to 7.2 min.", "r²SCAN single point (56 atoms, 8 k-points): 34 s on 4 vCPUs (Intel Xeon).", "Together these used 3.9 vCPU-hours.", "Its runs, timed or not, include those on the perfect crystal, but not any shared ones behind its element's energy."]}}